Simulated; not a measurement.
{"series": "Ru(EtCp)2* → Ru(cyclo[C(CH2CH2)CHCHCHCH])(EtCp)* + H* (EtCp is ethylcyclopentadienyl, C7H9), on the clean faces of conductors", "what_changes": "the face", "about": "These values are gathered from the members' own records, and the series may have further members that aren't given here. A pair of members is compared in the methods that have both. The methods disagree on it if two put it in opposite orders, each by more than any stated margin, and it's otherwise too close to tell if one is within that margin. Signs are counted likewise. A percentage is null where the mean size is within the margin. Agreement between methods doesn't show that they're right.", "quantities": [{"quantity": "the reaction's energy, in eV", "methods_and_checks": ["Plane-wave PAW DFT. rev-vdW-DF2 made the structures and vibrations, from starts that learned potentials proposed, and r²SCAN+rVV10, optB88-vdW and RPBE are single points on those structures. optB88-vdW is close kin to rev-vdW-DF2, so their agreement shows little, and RPBE has no dispersion, so it binds large fragments too weakly. A star marks what is adsorbed. Each fragment is alone in its cell on a clean face, where a film that grows is crowded and rough. Energies are electronic, with no zero-point energy unless they say so. Against 9 binding energies of H, O and small molecules on Ru, Rh and Ir, derived from measurements, the mean absolute error was 0.33 eV (29% of the mean size) in rev-vdW-DF2, 0.49 (43%) in r²SCAN+rVV10, 0.33 (29%) in optB88-vdW and 0.29 (25%) in RPBE. In rev-vdW-DF2, all of them were too strong. RPBE's error is mostly that of NH₃ and two alkanes, which it binds too weakly or not at all. In rev-vdW-DF2, 7 differences between them of over 0.2 eV (0.61 on average) were 25% off, and 100% had the right sign. So rev-vdW-DF2 missed our pass mark (0.2 eV and 25%, with differences under 50% off and 85% right in sign). Trends between faces are barely tested. No measured case had a halogen, a precursor or a large ligand, or was on Mo or a compound. In all 26 whole reactions that were checked against tabulated enthalpies (of metal halides, carbonyls and RuO₄), all four methods put the way from the gaseous precursor to the film too far uphill, by a mean 1.6 to 1.9 eV a molecule (47% to 57% of the mean size). Their spread doesn't show this error, and how it's shared among the steps is unknown."], "members": [{"member": "Ru(10-11)", "note": "Ru(EtCp)2* is taken as it lands from the gas, with no full bond from its Ru to the slab. A form with one may be much lower, and may be the one in which it lands on another face. Ru(cyclo[C(CH2CH2)CHCHCHCH])(EtCp)* has a ring that lies on the slab, and holds its Ru by only one carbon, so it's well on the way to splitting.", "rev-vdW-DF2": -2.55, "r²SCAN+rVV10": -2.75, "optB88-vdW": -2.35, "RPBE": -1.51}, {"member": "RuAl(110)", "note": "Ru(EtCp)2* is taken as it lands from the gas, with no full bond from its Ru to the slab. A form with one may be much lower, and may be the one in which it lands on another face. Ru(cyclo[C(CH2CH2)CHCHCHCH])(EtCp)* has a ring that lies on the slab, and holds its Ru by only one carbon, so it's well on the way to splitting.", "rev-vdW-DF2": -1.45, "r²SCAN+rVV10": -1.72, "optB88-vdW": -1.18, "RPBE": -0.35}], "agreement": {"margin": 0.05, "all methods but RPBE": {"on_each_member's_sign": {"agree": 2, "disagree": 0}, "on_each_pair's_order": {"agree": 1, "disagree": 0}}, "all methods": {"on_each_member's_sign": {"agree": 2, "disagree": 0}, "on_each_pair's_order": {"agree": 1, "disagree": 0}}, "r²SCAN+rVV10 against rev-vdW-DF2": {"on_each_member's_sign": {"agree": 2, "disagree": 0}, "on_each_pair's_order": {"agree": 1, "disagree": 0}, "mean_difference": -0.235, "mean_absolute_difference_as_percent_of_the_mean_size": 11.8, "mean_absolute_difference_in_changes_between_members_as_percent_of_their_mean_size": 6.4}, "optB88-vdW against rev-vdW-DF2": {"on_each_member's_sign": {"agree": 2, "disagree": 0}, "on_each_pair's_order": {"agree": 1, "disagree": 0}, "mean_difference": 0.235, "mean_absolute_difference_as_percent_of_the_mean_size": 11.7, "mean_absolute_difference_in_changes_between_members_as_percent_of_their_mean_size": 6.4}, "RPBE against rev-vdW-DF2": {"on_each_member's_sign": {"agree": 2, "disagree": 0}, "on_each_pair's_order": {"agree": 1, "disagree": 0}, "mean_difference": 1.07, "mean_absolute_difference_as_percent_of_the_mean_size": 53.5, "mean_absolute_difference_in_changes_between_members_as_percent_of_their_mean_size": 5.5}}}, {"quantity": "the barrier, as the rise from the reactants to the highest of them, the top and the products, in eV", "methods_and_checks": ["Plane-wave PAW DFT. rev-vdW-DF2 made the structures and vibrations, from starts that learned potentials proposed, and r²SCAN+rVV10, optB88-vdW and RPBE are single points on those structures. optB88-vdW is close kin to rev-vdW-DF2, so their agreement shows little, and RPBE has no dispersion, so it binds large fragments too weakly. A star marks what is adsorbed. Each fragment is alone in its cell on a clean face, where a film that grows is crowded and rough. Energies are electronic, with no zero-point energy unless they say so. Against 15 barriers of small molecules on Ru, Rh, Ir and NiAl, derived from measurements (three are those of functionals that match molecular beams, one of them RPBE), the mean absolute error was 0.41 eV (46% of the mean size) in rev-vdW-DF2, 0.50 (55%) in r²SCAN+rVV10, 0.35 (39%) in optB88-vdW and 0.16 (18%) in RPBE. On average rev-vdW-DF2 put the 7 from the gas 0.56 eV (77%) too low, the 5 splittings on the surface 0.29 eV (31%) too low and the 3 recombinations 0.28 eV (22%) too high. In rev-vdW-DF2, 29 differences between them of over 0.2 eV (0.87 on average) were 58% off, and 86% had the right sign. So rev-vdW-DF2 missed our pass mark (0.2 eV and 25%, with differences under 50% off and 85% right in sign). RPBE met it. Trends between faces are barely tested. No measured case had a halogen, a precursor or a large ligand, or was on Mo or a silicide. In all 26 whole reactions that were checked against tabulated enthalpies (of metal halides, carbonyls and RuO₄), all four methods put the way from the gaseous precursor to the film too far uphill, by a mean 1.6 to 1.9 eV a molecule (47% to 57% of the mean size). Their spread doesn't show this error, and how it's shared among the steps is unknown."], "members": [{"member": "Ru(10-11)", "note": "Ru(EtCp)2* is taken as it lands from the gas, with no full bond from its Ru to the slab. A form with one may be much lower, and may be the one in which it lands on another face. Ru(cyclo[C(CH2CH2)CHCHCHCH])(EtCp)* has a ring that lies on the slab, and holds its Ru by only one carbon, so it's well on the way to splitting.", "rev-vdW-DF2": 0.77, "r²SCAN+rVV10": 0.77, "optB88-vdW": 0.86, "RPBE": 1.11}, {"member": "RuAl(110)", "note": "Ru(EtCp)2* is taken as it lands from the gas, with no full bond from its Ru to the slab. A form with one may be much lower, and may be the one in which it lands on another face. Ru(cyclo[C(CH2CH2)CHCHCHCH])(EtCp)* has a ring that lies on the slab, and holds its Ru by only one carbon, so it's well on the way to splitting.", "rev-vdW-DF2": 0.7, "r²SCAN+rVV10": 0.69, "optB88-vdW": 0.8, "RPBE": 1.01}], "agreement": {"margin": 0.05, "all methods but RPBE": {"on_each_member's_sign": {"agree": 2, "disagree": 0}, "on_each_pair's_order": {"agree": 1, "disagree": 0}}, "all methods": {"on_each_member's_sign": {"agree": 2, "disagree": 0}, "on_each_pair's_order": {"agree": 1, "disagree": 0}}, "r²SCAN+rVV10 against rev-vdW-DF2": {"on_each_member's_sign": {"agree": 2, "disagree": 0}, "on_each_pair's_order": {"agree": 1, "disagree": 0}, "mean_difference": -0.005, "mean_absolute_difference_as_percent_of_the_mean_size": 0.7, "mean_absolute_difference_in_changes_between_members_as_percent_of_their_mean_size": 14.3}, "optB88-vdW against rev-vdW-DF2": {"on_each_member's_sign": {"agree": 2, "disagree": 0}, "on_each_pair's_order": {"agree": 1, "disagree": 0}, "mean_difference": 0.095, "mean_absolute_difference_as_percent_of_the_mean_size": 12.9, "mean_absolute_difference_in_changes_between_members_as_percent_of_their_mean_size": 14.3}, "RPBE against rev-vdW-DF2": {"on_each_member's_sign": {"agree": 2, "disagree": 0}, "on_each_pair's_order": {"agree": 1, "disagree": 0}, "mean_difference": 0.325, "mean_absolute_difference_as_percent_of_the_mean_size": 44.2, "mean_absolute_difference_in_changes_between_members_as_percent_of_their_mean_size": 42.9}}}]}